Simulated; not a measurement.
{"formula": "Hg2Cd3SeS4", "space_group": "I-4m2", "property": "lattice thermal conductivity", "of": {"temperature_K": 600}, "method": {"name": "the phonons' Boltzmann equation with three-phonon, four-phonon and isotope scattering, and wave-like tunnelling between branches, on forces from r²SCAN+rVV10", "program": "The DFT code, phono3py 4.13 and FourPhonon 1.3, with our own scripts for the force constants", "known_error": "In our tests near 300 K, some in PBEsol, crystals that were too anharmonic for this method or had imaginary modes came out at 0.3 to 4 times the measured value."}, "notes": ["Hg and Cd are ordered here on sites with like surroundings, over which a real sample may mix them at random. The conductivity is the ordered model's. Scattering by disorder is left out, so the disordered alloy's may be several times lower, above all where it mixes unlike masses.", "Wavevectors q are in the reciprocal axes of the conventional cell.", "The values leave out spin–orbit coupling."], "caution": "Some of these results are doubtful; see the notes after them.", "structure": {"cell": {"a": 4.186, "c": 29.56}, "sites": [["Hg", "4e", 0, 0, 0.1953], ["Cd", "2a", 0, 0, 0], ["Cd", "4e", 0, 0, 0.4029], ["Se", "2c", 0, 0.5, 0.25], ["S", "4f", 0, 0.5, 0.0486], ["S", "4f", 0, 0.5, 0.6455]], "relaxed_in": "r²SCAN+rVV10", "starting_structure": "a calculated one, made by putting other elements into a structure from the Materials Project or the Crystallography Open Database and relaxing it with the learned potential PET-OMat"}, "values": {"conductivity_W_per_m_K": null}, "ground_state": {"method": "r²SCAN+rVV10", "program": "dft", "energy_above_hull_meV_per_atom": 20, "magnetic_order": "none"}, "notes_on_the_results": {"notes": ["The conductivity isn't settled, since in displacements as large as thermal motion's at 600 K the cubic forces are 35.5% of the harmonic ones, and we trust force constants of the lattice at rest only up to 30%. The fitted force constants give no imaginary phonon.", "Its phonons' widths are on average 21.8% of their frequencies, counting none as over 100%, where we trust this perturbation theory only up to 8%. Without four-phonon scattering, whose calculated rates are unsure once they are so high, the mean width would be 6.7%. The solution itself came to 0.42 W/(m K), as a mean over directions. That and the figures below may be far off, and count as no values. In our tests, crystals that were too anharmonic mostly came out at 0.4 to 0.9 times their measured conductivities, but CuI at 4 times. The force constants were fitted to the forces in 128 randomly displaced supercells, with Born charges found by perturbation theory with r²SCAN.", "By direction, the solution came to 0.49 W/(m K) in the plane of a and b, and 0.27 along c.", "The heat capacity is 1.57 MJ/(m³ K). In displacements as large as classical thermal motion's, the cubic forces are 35% of the harmonic ones. The strongest bonds set that figure, which says little of a loosely held atom. Over all the modes, most of which carry little heat, the phonons' widths are on average 21.8% of their frequencies, and would be 6.7% without four-phonon scattering. Four-phonon collisions make 50% of the scattering of those that carry the heat.", "Half of the heat is carried by phonons below 60 cm⁻¹, and nine tenths below 132, in a spectrum that reaches 296 and whose widest gap runs from 182 to 218. Half is carried by free paths of over 1.7 nm, in modes that hold 5.8% of the heat capacity. Half is carried by phonons that are faster than 1.1 km/s, and half by those that live longer than 1.4 ps. These medians follow whichever modes still carry the heat, so more scattering can raise them.", "By frequency, in steps of 25 cm⁻¹ from zero, the shares of the heat are 7, 21, 35, 13, 11, 7, 1, 0, 0 and 1%, with 4% above 250. By branch, counted from the lowest at each wavevector, the first 6 carry 1, 3, 2, 2, 3 and 6%, and the other 24 together 84%.", "These are the 8 modes with the largest shares of the heat on this mesh of 1,014 wavevectors, each with its number of equivalent wavevectors, its frequency, speed and lifetime, and their joint share: branch 5 at q = (1/13, 0, 0), ×4, 22 cm⁻¹, 2.9 km/s, 2.2 ps, 1.2%; branch 2 at q = (1/13, 0, 1/3), ×8, 9 cm⁻¹, 1.5 km/s, 5.4 ps, 1.2%; branch 10 at q = (2/13, 0, 1/3), ×8, 51 cm⁻¹, 2.9 km/s, 1.7 ps, 1.0%; branch 7 at q = (1/13, 0, 2/3), ×8, 39 cm⁻¹, 3.0 km/s, 1.4 ps, 0.9%; branch 10 at q = (2/13, 0, 2/3), ×8, 57 cm⁻¹, 2.4 km/s, 2.2 ps, 0.8%; branch 9 at q = (2/13, 1/13, 1/3), ×16, 52 cm⁻¹, 1.9 km/s, 1.6 ps, 0.8%; branch 9 at q = (2/13, 1/13, 0), ×8, 50 cm⁻¹, 2.5 km/s, 1.6 ps, 0.7%; branch 12 at q = (2/13, 1/13, 2/3), ×16, 71 cm⁻¹, 2.7 km/s, 0.75 ps, 0.7%. The modes nearest Γ also stand for the longer waves that the mesh misses, so their shares, and those of the lowest frequencies, depend on the mesh. The four-phonon rates are sampled at random, so the lifetime and share of a mode that is scattered mostly that way can be far off.", "It would be 97% higher without four-phonon scattering, the same with one isotope of each element, and 1% lower by relaxation times, which treat every collision as resisting the flow. Tunnelling between modes gives 48% of it, or 0.20 W/(m K), which is left out of the shares of the heat above. In grains of 100 nm, whose walls scatter every phonon, it is 0.41 W/(m K), or 98% as much. Of the heat in those grains, tunnelling aside, half is carried below 61 cm⁻¹ and nine tenths below 132, and the lowest three branches carry 5%. With the bulk crystal's tunnelling, the conductivity within such a grain is 0.49 W/(m K) along a, 0.49 along b and 0.26 along c. Tunnelling isn't calculated again for the mean values without four-phonon scattering, with one isotope of each element and in grains, but is held at 0.20 W/(m K).", "By the fitted force constants, the lowest optical mode at Γ is 10 cm⁻¹, moving the atoms mostly perpendicular to c, with 87% of its kinetic energy on Hg; and the lowest mode of the waves that double the cell, at the zone-boundary point q = (0, 0, 1), is 8 cm⁻¹, moving the atoms mostly perpendicular to c, with 82% of its kinetic energy on Hg and 11% on Se. Under 40 cm⁻¹ the fit can be off by tens of cm⁻¹, and can hide a weak instability.", "At 600 K its phonons are strongly damped. Heat then also shifts their frequencies, which is left out, and can change the value by a third or more.", "Its harmonic spectrum, by frozen waves, leaves it unsettled whether any mode is imaginary.", "The remaining notes are on the crystal's structure and ground state.", "In r²SCAN+rVV10, a gap as narrow as this crystal's is often half the real one, or less."]}, "run_times": {"this_property": ["Drawing of randomly displaced supercells: 1 s on 4 vCPUs (AMD EPYC).", "r²SCAN+rVV10 single point, 132 runs: from 18 s (30 atoms, 30 k-points) to 1.8 min (50 atoms, 48 k-points) on 16 vCPUs, summing to 84 min.", "r²SCAN DFPT permittivity and Born charges with their ground state (10 atoms, 243 k-points, further k-points of its own for the field's response): 78 s on 16 vCPUs (AMD EPYC).", "phono3py and FourPhonon, phonon Boltzmann transport with three-phonon scattering and randomly sampled four-phonon processes, after a fit of force constants to given forces (10 atoms, 1,014 three-phonon q-points): 4.6 min on 16 vCPUs (AMD EPYC).", "Together these used 24 vCPU-hours."]}}